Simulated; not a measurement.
{"formula": "EuSi2", "space_group": "P6/mmm", "property": "relaxed structure and formation energy", "method": {"name": "r²SCAN", "program": "dft", "known_error": "On alloys and other crystals with few anions or none in our tests, it missed measured formation enthalpies by 0.05 eV per atom and volumes by 1.5% on average. Its competing phases and elements may have used any of our builds. Put on one zero, their energies agreed within 0.13 meV per atom in nine of ten, but about one magnetic run in fifty ended in another state."}, "notes": ["A learned potential took the relaxation's first steps, and DFT finished it. No distortion of lower symmetry was looked for, except any that an order of spins or orbitals brings, so the crystal may be unstable against one.", "The hull is built from a list of measured and predicted phases of these elements, in the same method. Most of those were relaxed by a learned potential and then loosely by DFT, which in a few left the potential's cell as it was.", "The states at the Fermi level are averaged over about 0.1 eV.", "A real form can lie above another if it is made at high pressure or temperature. DFT can also misrank two forms, as r²SCAN puts rutile above anatase, and hcp Co above bcc.", "r²SCAN puts Eu's filled 4f levels too high, which narrows the gap of a compound of divalent Eu or closes it, and its volume can be 5% too small. It also binds trivalent Eu too weakly, by about 0.6 eV for each Eu atom beyond its usual error, in our test against measurement.", "r²SCAN can choose the wrong magnetic order in a metal."], "caution": "Some of these results are doubtful; see the notes after them.", "structure": {"cell": {"a": 4.057, "c": 4.286}, "sites": [["Eu", "1a", 0, 0, 0], ["Si", "2d", "1/3", "2/3", 0.5]], "relaxed_in": "r²SCAN", "before_relaxation": {"source": "a calculated one from the Materials Project", "space_group": "P6/mmm", "cell": {"a": 4.056, "c": 4.361}, "sites": [["Eu", "1a", 0, 0, 0], ["Si", "2d", "1/3", "2/3", 0.5]]}}, "values": {"formation_energy_eV_per_atom": -0.531, "energy_above_hull_meV_per_atom": 40, "cohesive_energy_eV_per_atom": 4.37, "band_gap_eV": 0.0, "states_at_fermi_level_per_eV_per_atom": 0.48, "unenhanced_sommerfeld_coefficient_mJ_per_K2_per_mol_of_atoms": 1.13, "density_g_per_cm3": 5.66, "volume_Å3_per_atom": 20.36, "magnetic_order": "antiferromagnetic", "kind_of_order_is_decided_in_this_method": true, "net_moment_μB_per_formula_unit": 0.0, "dimensions_of_bonding": 3, "is_polar": false, "nearest_neighbours_Å": {"Si–Si": 2.34, "Eu–Si": 3.17}, "neighbours": {"Eu": "12 Si at 3.17 Å", "Si": "3 Si at 2.34 Å and 6 Eu at 3.17 Å"}, "lowest_mixture_of_other_formulas": [{"formula": "Eu4Si7", "space_group": "C2/m", "share_of_atoms": 0.917, "formation_energy_eV_per_atom": -0.574, "structure_is_by_analogy": true}, {"formula": "Si", "share_of_atoms": 0.083}], "energy_above_that_mixture_meV_per_atom": -5}, "measured": ["Measured on EuSi2 (tetragonal, I41/amd): density 5.46 g/cm³.", "Measured on EuSi2 (I41/amd): density 5.497 g/cm³ (X-ray).", "Measured on EuSi2 (β): density 5.5 g/cm³ (X-ray).", "Measured: volume 21.24 Å³/atom (diffraction)."], "notes_on_the_results": {"notes": ["The formation energy is relative to distorted bcc Eu (antiferromagnetic in r²SCAN) and diamond Si.", "The crystal lies 40 meV per atom above another structure of this formula, a measured one (COD 1527357) in space group I4_1/amd. That structure has a formation energy of −0.571 eV per atom and 20.7 Å³ per atom, and is listed with 6 atoms in its primitive cell. On its own mesh of k-points, that structure's gap is zero in r²SCAN.", "The relaxed crystal is itself among the listed phases, one from the Materials Project, and the Materials Project or the COD lists a sample in its space group.", "A non-collinear magnetic order, of which none was calculated, is likely to be lower."]}, "run_times": {"relaxation_and_ground_state": ["r²SCAN single point, 8 runs (spin-polarised): from 6 s (3 atoms, 6×6×6 k-mesh) to 14 s (6 atoms, 450 k-points, light settings) on 4 vCPUs (AMD EPYC), summing to 76 s.", "r²SCAN single point, 5 runs (spin-polarised): from 10 s (12 atoms, 324 k-points, light settings) to 38 s (12 atoms, 1,024 k-points) on 16 vCPUs (AMD EPYC), summing to 92 s.", "r²SCAN relaxation (3 atoms, 9×9×9 k-mesh, spin-polarised, 5 steps): 14 s on 4 vCPUs (AMD EPYC).", "r²SCAN relaxation, 5 runs (spin-polarised): from 8 s (6 atoms, 360 k-points, 5 steps) to 57 s (12 atoms, 1,024 k-points, 5 steps) on 16 vCPUs (AMD EPYC), summing to 2.0 min.", "r²SCAN single point with band energies (12 atoms, 1,024 k-points, bands at 154 k-points, spin-polarised): 45 s on 16 vCPUs (AMD EPYC).", "Together these used 75 vCPU-minutes."]}}